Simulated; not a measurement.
{"formula": "CaPd5Ga7", "space_group": "Imm2", "property": "optical response and colour of a metal", "method": {"name": "r²SCAN", "program": "dft", "known_error": "In our tests on 21 metals, its reflectance near 633 nm missed the measured one by 4 percentage points in the median, but by 19 to 28 in copper, TiN and AuAl₂, and in an earlier test by 38 in VN."}, "notes": ["The spectrum is that of independent particles, without local fields or spin–orbit coupling. The free electrons' damping isn't calculated, but taken as 0.1 eV. The transitions between bands are smeared by 0.1 eV, and their lifetimes, which would smooth peaks and dips, are left out.", "A reflectance is a flat surface's at normal incidence, and the colour is that of its mirror reflection in daylight. They and ε are means over polarisations. The film is free-standing and has that mean ε, and the sunlight is AM1.5G. The sphere is far smaller than the wavelength, and a value for a range is a mean over photon energy.", "The lowest plasmon is taken as the first energy at which ε₁ rises through zero with an ε₂ under 2, or under 5 if that zero is sharp. The strongest peak of energy loss can lie far higher. Over 8 eV ε₁ often grazes zero, so the plasmon can be many eV wide, and another zero could have counted. Its energy hasn't been tested against measurement."], "values": {"unscreened_plasma_energy_of_free_electrons_eV": 3.66, "least_unscreened_plasma_energy_over_polarisations_eV": 3.0, "polarisation_of_plasmon_and_onset": "along c", "lowest_plasmon_eV": 14.31, "interband_onset_eV": null, "reflectance_percent": {"450 nm": 55, "550 nm": 58, "633 nm": 64, "650 nm": 65}, "permittivity_at_633_nm": {"ε1": -8.7, "ε2": 18}, "interband_ε2": {"0.5 eV": 89, "0.75 eV": 72, "1 eV": 56, "1.25 eV": 38, "1.5 eV": 25, "2 eV": 17, "3 eV": 11, "5 eV": 7.3}, "plasmonic_quality_−ε1/ε2_at_633_nm": 0.49, "colour_CIELAB": {"L*": 81, "a*": 3, "b*": 4, "C*": 5}, "sunlight_absorbed_by_an_opaque_piece_percent": 35, "daylight_through_a_10_nm_film_percent": 27, "width_of_hyperbolic_range_eV": 0.0, "absorption_of_a_small_sphere_in_water_um2_per_um3": {"400 to 700 nm": 18, "700 to 1350 nm": 4.0}, "mean_interband_ε2_from_800_to_2500_nm": 54}, "structure": {"cell": {"a": 5.488, "b": 9.121, "c": 8.54}, "sites": [["Ca", "2a", 0, 0, 0], ["Pd", "2b", 0, 0.5, 0.269], ["Pd", "8e", 0.2484, 0.2699, 0.7474], ["Ga", "2a", 0, 0, 0.364], ["Ga", "2a", 0, 0, 0.6539], ["Ga", "2b", 0, 0.5, 0.743], ["Ga", "4d", 0, 0.3052, 0.4879], ["Ga", "4d", 0, 0.3451, 0.016]], "relaxed_in": "r²SCAN", "starting_structure": "a calculated one from the Alexandria database"}, "ground_state": {"method": "r²SCAN", "program": "dft", "energy_above_hull_meV_per_atom": 76, "magnetic_order": "none"}, "notes_on_the_results": {"notes": ["The free electrons' plasma energy is 3.66 eV (3.2 along a, 3.0 along b and 4.6 along c). The plasmon is given for light polarised along c, where the crystal conducts best. With the transitions between bands, the lowest plasmon lies at 14.31 eV, where that polarisation's ε₁ rises through zero and ε₂, with the free electrons' part, is 0.90.", "For light polarised along c, the ε₂ of the transitions between bands is already over 1 at 0.3 eV, the lowest energy that is looked at, so no onset is given. A clear window, in which it stays under 1 just above the plasmon, is looked for only where the plasmon lies under 5 eV.", "At 633 nm, by axis, ε is −1.1 + 21i along a, −8.9 + 17i along b and −16 + 15i along c. Depending on the polarisation, it reflects 56% along a, 63% along b and 74% along c, a contrast of 18 points.", "The absorption of a small sphere of it in water has no strong, clear peak between 0.5 and 5 eV, but rises to 68 μm² per μm³ by 5 eV. The sphere's plasmon needs ε₁ near −3.5 and a small ε₂.", "From 1.53 eV to 1.84 eV, ε₁ is negative for one polarisation and positive for another, and that is the widest of several such stretches. But to count as hyperbolic it has to be larger in size than ε₂ in both, and no such range is 0.05 eV wide. Within that stretch it comes nearest at 1.68 eV, where ε is 2.3 + 22i along a, −15 + 24i along b and −21 + 22i along c."]}, "run_times": {"this_property": ["r²SCAN single point with independent-particle optics (13 atoms, 288 k-points, 144-point k-mesh for the optics, 190 bands, k·p interpolation between the k-points): 4.3 min on 4 vCPUs (Intel Xeon)."]}}